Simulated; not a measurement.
{"formula": "Ba2BiSbO6", "space_group": "R-3", "property": "surface energy and band edges", "of": {"face": "(1 1 -2 0)", "termination": "half a plane of O, with O at 0.25 Å beneath it as cut"}, "method": {"name": "r²SCAN on a slab, with HSE06 for the band edges that are marked so", "program": "dft", "known_error": "In our tests on ten faces, ionisation energies were on average 0.4 eV off in HSE06 and 0.8 in r²SCAN, and up to 1.1 and 1.7 too low (MgO), and seven faces' affinities 0.3 and 0.4 eV off on average, and up to 0.9 and 1.2; the surface energy is untested."}, "notes": ["The cut leaves half of one plane on each side, and a face that ends in a whole plane can have very different values.", "The cut breaks 23.2 Ba–O (2.77 to 3.32 Å), 3.9 Bi–O (2.32 Å) and 3.9 Sb–O (2.00 Å) bonds per nm², for the two new faces together.", "The slab is bare and stoichiometric. A learned potential (PET-OMat) chose its cut and starting positions, from which r²SCAN relaxed it, with its middle held. A reconstruction may have been missed.", "The remaining notes are on the crystal's structure and ground state.", "With spin–orbit coupling a gap in r²SCAN is usually too narrow, so it needn't be nearer the real one than the gap without."], "values": {"surface_energy_J_per_m2": 0.72, "ionisation_energy_eV": 5.17, "electron_affinity_eV": 2.83, "ionisation_energy_hse06_eV": 5.51, "electron_affinity_hse06_eV": 2.64, "gap_at_face_eV": 2.34, "tensile_surface_stress_averaged_over_directions_N_per_m": 0.1, "outer_atoms_move_out_from_slab_middle_A": {"O": -0.49}}, "structure": {"cell": {"a": 6.08, "c": 14.73}, "sites": [["Ba", "6c", 0, 0, 0.251], ["Bi", "3a", 0, 0, 0], ["Sb", "3b", 0, 0, 0.5], ["O", "18f", 0.027, 0.4679, 0.2448]], "relaxed_in": "r²SCAN", "starting_structure": "a measured one from the Crystallography Open Database", "slab": {"atoms": 60, "thickness_A": 18.2, "surface_cell": {"a": 6.04, "b": 8.57, "gamma": 90.6}}}, "ground_state": {"method": "r²SCAN", "program": "dft", "energy_above_hull_meV_per_atom": 0, "magnetic_order": "none"}, "notes_on_the_results": {"notes": ["The values leave out spin–orbit coupling, which takes the crystal's gap from 2.34 to 2.07 eV, and can move both band edges.", "The remaining notes are on the crystal's structure and ground state.", "Without spin–orbit coupling, a wide gap in r²SCAN of an oxide of Bi is typically within about 10% of the measured edge of absorption."]}, "run_times": {"this_property": ["The learned potential PET-OMat, first guess at the structure, which DFT may not use (10 atoms): 13 s on 4 vCPUs (AMD EPYC).", "The learned potential PET-OMat, screening and relaxations of candidate slabs, 4 runs (at most 128 atoms): from 1.8 min (1 face) to 6.5 min (12 faces) on 16 vCPUs, summing to 13 min.", "r²SCAN relaxation in a fixed cell, 5 runs (6 k-points, cell with vacuum): from 29 s (40 atoms, 7 steps) to 2.8 min (100 atoms, 10 steps) on 16 vCPUs (Intel Xeon), summing to 5.7 min.", "r²SCAN single point, 6 runs (cell with vacuum): from 19 s (40 atoms, 12 k-points) to 2.6 min (100 atoms, 8 k-points) on 16 vCPUs (Intel Xeon), summing to 5.7 min.", "r²SCAN single point, 4 runs: from 15 s (10 atoms, 96 k-points) to 40 s (40 atoms, 4 k-points, cell with vacuum) on 4 vCPUs (Intel Xeon), summing to 91 s.", "r²SCAN single point with band energies, 2 runs (cell with vacuum): 2.1 min (60 atoms, 12 k-points, bands at 20 k-points) and 3.1 min (100 atoms, 8 k-points, bands at 17 k-points) on 16 vCPUs (Intel Xeon).", "r²SCAN single point with band energies, 2 runs (10 atoms, bands at 1 k-point): 7 s (4×4×4 k-mesh) and 12 s (50 k-points) on 4 vCPUs (Intel Xeon).", "HSE06 single point with band energies (10 atoms, 4×4×4 k-mesh, bands at 2 k-points): 12 s on 16 vCPUs (AMD EPYC).", "HSE06 single point, 2 runs (4 k-points, cell with vacuum): 67 s (40 atoms) and 92 s (60 atoms) on 16 vCPUs (Intel Xeon).", "Together these used 8.7 vCPU-hours.", "These runs were for 3 cuts of its faces together."]}}